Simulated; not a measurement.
{"step": "chd* → cyclo[CH2CHCHCHCHCH]* + H*", "covered_by": "I*, 6 in the cell, or 5.3 a nm²", "abbreviations": {"chd": "1,3-cyclohexadiene, C6H8"}, "face": "Mo(110)", "about": "Part of a network of reactions for the thermal atomic layer deposition of Mo on itself. The slab was cut from the crystal at rev-vdW-DF2's lattice (a = 3.149 Å), and is 6.7 Å thick, with its lowest 50% of atoms held. In rev-vdW-DF2's tests of this slab with Cl, CO and an adatom, a finer k-mesh than the energies' moved an energy of adsorption by up to 0.03 eV (1.5%), a wider cell (where the site was the same) by 0.02 eV (0.8%), and more held layers by 0.02 eV (0.9%), where the percentages are of those energies' mean size. ", "method": "Plane-wave PAW DFT in our DFT code. rev-vdW-DF2 made the structures and vibrations, from starts that learned potentials proposed, and r²SCAN+rVV10, optB88-vdW and RPBE are single points on those structures. optB88-vdW is close kin to rev-vdW-DF2, so their agreement shows little. RPBE has no dispersion, so it binds large fragments too weakly, to the slab and to each other. A star marks what is adsorbed. Energies are electronic, with no zero-point energy unless they say so. PET-MAD ran with D3 dispersion. The slab is Mo64, with its lowest 32 atoms held, in a cell of 1.12 nm² by 25 Å, with a dipole correction. Its k-mesh is 2×2 shifted for structures and 3×3 for energies, which are extrapolated from a Gaussian smearing of 0.2 eV. Each energy had a search for lower electronic states. rev-vdW-DF2's also tested for a magnet, and the other methods have spin only where it found one. In a bond or a structure the slab's atoms are marked (s) and the layer's (l), and z is from the slab's highest atom under the layer alone. Atoms count as bonded within 1.22 times the sum of their covalent radii plus 0.1 Å, and hollows of different stacking aren't told apart. Wavenumbers are with the slab held still, so by the reduced mass the stretch of a bond to one of its atoms is too low, by up to about half where that atom is much the lighter. The layer is held still too, so the stretch of a heavy atom's bond to one of its light atoms can be several times too low. The layer's copies are spectators, and whatever the equation names is added to them. Every structure has that same count, which stay whole on the slab but are arranged anew, and its energy is taken against the layer alone, as its own search arranged it, which needn't be the lowest way. What is added can squeeze the spectators into the rest of a small cell, which can cost more than on a wide face at this coverage. Only a metal atom that is added, bare or in a complex, may bond to spectators, and not if one of its ligands is their like. Any other bond to one counts as another species, and so as another step. Whether such a layer would form, or last at a process's temperature, isn't tested here. Each reactant and product is at its lowest found, in a cell of its own with the whole layer.", "the_layer_alone_in_rev-vdW-DF2": {"copies_by_their_bonds": {"I to 3 Mo": 6}}, "search": "The learned potential PET-MAD began 18 scans and 40 guesses with the bonds half made, tried tops in 64 further arrangements of the spectators, and refined the lowest. DFT tried 3 of its lowest paths, and a lower one may exist. Moves between sites, of the spectators too, are taken to be faster than the step.", "known_errors": ["Against 15 barriers of small molecules on Ru, Rh, Ir and NiAl, derived from measurements (three are those of functionals that match molecular beams, one of them RPBE), the mean absolute error was 0.41 eV (46% of the mean size) in rev-vdW-DF2, 0.50 (55%) in r²SCAN+rVV10, 0.35 (39%) in optB88-vdW and 0.16 (18%) in RPBE. On average rev-vdW-DF2 put the 7 from the gas 0.56 eV (77%) too low, the 5 splittings on the surface 0.29 eV (31%) too low and the 3 recombinations 0.28 eV (22%) too high. In rev-vdW-DF2, 29 differences between them of over 0.2 eV (0.87 on average) were 58% off, and 86% had the right sign. So rev-vdW-DF2 missed our pass mark (0.2 eV and 25%, with differences under 50% off and 85% right in sign). RPBE met it. Trends between faces are barely tested. No measured case had a halogen, a precursor or a large ligand, or was on Mo or a silicide.", "That check is of clean faces. Among spectators only two values were checked, water's binding among O on Ru and CO's barrier to burning among O on Rh (with 0.44 of a layer, against the measured 0.5), and the mean absolute error was 0.18 eV (20% of the mean size) in rev-vdW-DF2, 0.33 (37%) in r²SCAN+rVV10, 0.18 (21%) in optB88-vdW and 0.27 (30%) in RPBE. These are too few for a pass.", "A lower arrangement may exist. A fragment that is no step's reactant has seldom had such a start.", "Of 161 random states and tops on covered faces, a search twice as long from another seed found one lower by over 0.1 eV for 29 (18%), by 1.12 eV at most, and only a higher one for 25. It found one for 1 of the 2 that had none.", "In 14 random cases with no spin in the narrower cells, VASP's r²SCAN+rVV10 gave the saddles' heights over their two ends within 0.008 eV of this program's on average (1.0% of their mean size), and 0.04 eV at worst."], "outcome": "The top is a saddle that was converged on DFT's forces, with a negative curvature along its mode. DFT relaxations from its two sides gave the structures before and after it. Those could stop at 0.05 eV/Å, so either may be a shelf and no true minimum.", "top_above_the_reactants_eV": {"covered": {"rev-vdW-DF2": 0.15, "r²SCAN+rVV10": 0.24, "optB88-vdW": 0.17, "RPBE": 0.19, "range": "0.09 eV, 48% of their mean size (0.09 eV without RPBE)"}, "clean": {"rev-vdW-DF2": 0.24, "r²SCAN+rVV10": 0.27, "optB88-vdW": 0.27, "RPBE": 0.29}}, "top_above_the_free_molecule_eV": {"covered": {"rev-vdW-DF2": -0.28, "r²SCAN+rVV10": -0.41, "optB88-vdW": -0.02, "RPBE": 2.08, "range": "2.49 eV, 357% of their mean size (0.39 eV without RPBE)", "signs": "differ, but only by RPBE's"}, "clean": {"rev-vdW-DF2": -2.43, "r²SCAN+rVV10": -2.77, "optB88-vdW": -2.18, "RPBE": -0.71}}, "rise_of_the_top_from_the_clean_face_eV": {"rev-vdW-DF2": 2.15, "r²SCAN+rVV10": 2.36, "optB88-vdW": 2.16, "RPBE": 2.8, "range": "0.65 eV, 27% of their mean size (0.21 eV without RPBE)", "signs": "agree"}, "rates": {"about": "By transition-state theory, at kT/h over the highest in free energy of the top and the two sides, with no tunnelling, diffusion or count of equivalent paths. Where two fragments meet, a constant is per site, and is to be multiplied by both coverages. The adsorbate's atoms vibrate harmonically on a rigid slab, with imaginary modes and those under 50 cm⁻¹ raised to that, which understates the entropy of what is loosely bound. They leave out the layer's own vibrations and the entropy of its arrangements. The products apart have no energy here, so no rise to them is counted.", "°C": [200, 300, 400], "forward": {"rev-vdW-DF2_zero_point_change_to_the_top_eV": -0.14, "rev-vdW-DF2_prefactor_over_the_top_at_300_°C_per_s": "1.2e+13", "log10_rate_constant_per_s": {"rev-vdW-DF2": [12.8, 13.0, 13.0], "r²SCAN+rVV10": [11.9, 12.2, 12.4], "optB88-vdW": [12.7, 12.8, 12.9], "RPBE": [12.4, 12.6, 12.8], "range": [0.9, 0.8, 0.6], "range_without_RPBE": [0.9, 0.8, 0.6]}}, "from_the_gas": {"about": "Of an ideal gas that is trapped at every collision, and then either leaves or takes this step, on 15 sites a nm². It assumes a free way to where the path begins, which may be a ready hole in the layer, so the real chance may be orders of magnitude lower.", "collisions_per_site_and_s_at_10_Pa": [9000.0, 8200.0, 7600.0], "log10_chance_per_collision_if_the_way_in_is_free": {"rev-vdW-DF2": [-1.8, -2.4, -2.8], "r²SCAN+rVV10": [-0.6, -1.3, -1.9], "optB88-vdW": [-4.6, -4.8, -4.8], "RPBE": [-26.9, -23.2, -20.5], "range": [26.3, 21.9, 18.6], "range_without_RPBE": [4.0, 3.5, 2.9]}}}, "in_rev-vdW-DF2": {"apart": {"chd*": "C to 2 Mo (×3); C to 1 Mo (×2); H to 1 Mo", "H*": "H to 3 Mo"}, "along_the_path": {"before": {"eV_against_the_top_on_the_structures_mesh": -0.22, "parting_C7–H9_Å": 1.17, "bonded": "C to 2 Mo (×3); C to 1 Mo (×2); H to 1 Mo"}, "top": {"eV_against_the_top_on_the_structures_mesh": 0.0, "parting_C7–H9_Å": 1.55, "bonded": "C to 2 Mo (×3); C to 1 Mo (×2); H to 1 Mo"}, "after": {"eV_against_the_top_on_the_structures_mesh": -0.44, "parting_C7–H9_Å": 2.36, "bonded": "C to 2 Mo (×3); C to 1 Mo (×2); H to 3 Mo"}}, "at_the_top": {"bonds_to_the_slab_Å": {"C1–Mo(s)": [2.37, 2.43], "C3–Mo(s)": [2.39, 2.52], "C5–Mo(s)": [2.33, 2.43], "C7–Mo(s)": [2.33], "H9–Mo(s)": [1.79], "C13–Mo(s)": [2.23]}, "own_bonds_Å": {"C1–C3": 1.46, "C3–C5": 1.49, "C5–C7": 1.48, "C7–C10": 1.5, "C1–C13": 1.47, "C10–C13": 1.51}, "bader_charge_e": -1.14, "bader_charges_e": {"C1": -0.27, "C3": -0.25, "C5": -0.3, "C7": -0.13, "C10": 0.06, "C13": -0.23}, "work_function_eV": {"the_layer_alone": 4.17, "with_it": 4.2}, "wavenumbers_cm-1": "880i 159 188 219 255 284 324 380 442 470 515 545 603 742 756 790 842 887 915 927 949 988 1048 1071 1114 1140 1163 1215 1272 1292 1315 1320 1338 1415 1742 2840 2955 2989 2991 3003 3039 3048", "to_the_nearest_spectators_Å": ["H2–I(l) 2.62", "H14–I(l) 2.71", "H6–I(l) 2.75"], "structure_Å": "C1 0.00 0.00 2.05; H2 -0.54 0.80 2.55; C3 -0.59 -1.33 2.03; H4 -1.45 -1.54 2.68; C5 0.38 -2.47 1.91; H6 -0.06 -3.41 2.25; C7 1.79 -2.32 2.35; H8 2.14 -3.18 2.93; H9 3.02 -2.44 1.42; C10 2.13 -0.98 2.94; H11 1.78 -0.96 4.00; H12 3.22 -0.84 2.97; C13 1.46 0.11 2.15; H14 1.74 1.11 2.51; Mo(s) -1.52 0.07 0.15; Mo(s) 1.10 0.17 -0.04; Mo(s) -0.79 -2.40 -0.10; Mo(s) 1.90 -2.44 0.02; I(l) -3.15 0.90 2.28; I(l) 4.36 1.74 2.21; I(l) -2.33 -4.88 2.75"}}, "notes": ["In RPBE the reactant lies above the free molecule at this structure, so barriers and rates from that state mean little there."], "doubts": ["The barrier to getting through the layer from the gas has no estimate here, and may be what limits this step."], "run_times": ["a search for a fragment's layers with the learned potential PET-MAD (74 atoms): 528 s on 16 vCPUs (AMD EPYC).", "anneals by molecular dynamics, and relaxations with a learned potential, and not DFT (70 atoms): 91 s on one shared H100.", "relaxations with a learned potential, and not DFT (70 atoms): 1 s on one shared H100.", "rev-vdW-DF2 relaxation of a slab in our DFT code, 5 runs (70 atoms): 46 to 171 s each on 16 vCPUs (AMD EPYC, Intel Xeon).", "rev-vdW-DF2 single point on a slab in our DFT code, with a search for lower electronic states, 4 runs (70 to 84 atoms): 30 to 341 s each on 16 vCPUs (AMD EPYC).", "a search for a fragment's poses with the learned potential PET-MAD (78 atoms): 209 s on 16 vCPUs (AMD EPYC).", "a search for a step's saddles with the learned potential PET-MAD, 2 runs (78 to 84 atoms): 297 to 511 s each on 16 vCPUs (AMD EPYC, Intel Xeon).", "a search for a fragment's poses among spectators with the learned potential PET-MAD (84 atoms): 358 s on 16 vCPUs (AMD EPYC).", "rev-vdW-DF2 search for a saddle and its ends in our DFT code, with the learned potential PET-MAD choosing the steps (84 atoms): 1,404 s on 16 vCPUs (Intel Xeon).", "r²SCAN+rVV10 single point on a slab in our DFT code, with a search for lower electronic states, 2 runs (70 to 84 atoms): 316 to 482 s each on 16 vCPUs (AMD EPYC, Intel Xeon).", "optB88-vdW single point on a slab in our DFT code, with a search for lower electronic states, 2 runs (70 to 84 atoms): 110 to 159 s each on 16 vCPUs (Intel Xeon).", "RPBE single point on a slab in our DFT code, with a search for lower electronic states, 2 runs (70 to 84 atoms): 58 to 103 s each on 16 vCPUs (AMD EPYC, Intel Xeon).", "rev-vdW-DF2 force constants of an adsorbate by finite differences in our DFT code, 3 runs (84 atoms): 468 to 1,172 s each on 16 vCPUs (AMD EPYC, Intel Xeon)."]}